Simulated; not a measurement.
{"formula": "Au2Ge3", "space_group": "P6_3/mmc", "property": "orbital make-up of the electronic states", "method": {"name": "r²SCAN, with Löwdin's projections of the states", "program": "our DFT code", "known_error": "In our tests on 61 crystals, our DFT code and VASP agreed within 0.05 eV on a centre and 1 point on a share nine times in ten, but another choice of orbitals often changes a share by 10 to 60% of itself, and typically moves a centre by 0.1 eV, or by 0.3 for an early metal's d and 0.7 for a metal's p."}, "notes": ["Our DFT code projects the states on free atoms' orbitals, made orthogonal by Löwdin's method, and our own script averages over energy, so counts and shares are approximate.", "A shell's centre is the mean energy of the middle 80% of its filled states, over all its element's atoms, and its marks are the means around their 10% and 90% points. Its count includes its share of the bonds, so a formally empty shell has one too.", "Energies are from the Fermi level, and states are counted down to −12 eV, or −17 for Ge 4s and Ge 4p. A shell may have gaps between its marks, so its centre is a mean and needn't be a level. Weight in a distant band can pull a mark far out, and the centre too.", "Densities of states are of both spins, and are converged to about 5%, except beside narrow peaks and in dips. Those at the Fermi level are averaged over about 0.1 eV, so beside a steep edge they take in its tail.", "The rest of the states lies in shells that aren't named, such as most elements' outer s, or in no orbital, as between the atoms. Most metals' empty p shells aren't projected on, so their neighbours' counts and shares take in part of that weight.", "These states are calculated without spin–orbit coupling, which would split Au 5d."], "structure": {"cell": {"a": 4.284, "c": 12.6}, "sites": [["Au", "4f", "1/3", "2/3", 0.139], ["Ge", "2b", 0, 0, 0.25], ["Ge", "4f", "1/3", "2/3", 0.571]], "relaxed_in": "r²SCAN", "starting_structure": "a calculated one from the Alexandria database"}, "values": {"filled_shells": {"Au 5d": {"electrons_per_atom": 9.5, "centre_eV": -5.51, "lower_mark_eV": -7.1, "upper_mark_eV": -3.7}, "Ge 4s": {"electrons_per_atom": 1.7, "centre_eV": -8.17, "lower_mark_eV": -11.1, "upper_mark_eV": -2.1}, "Ge 4p": {"electrons_per_atom": 2.6, "centre_eV": -3.8, "lower_mark_eV": -8.1, "upper_mark_eV": -0.6}}, "states_at_the_fermi_level_per_eV_per_atom": 0.36, "mean_states_per_eV_per_atom_in_ranges_from_the_fermi_level": {"−1.5 to 0 eV": 0.37, "−0.3 to 0 eV": 0.41, "0 to 0.3 eV": 0.35, "0 to 1.5 eV": 0.4}, "shares_at_the_fermi_level_percent": {"Ge 4p": 64, "Ge 4s": 15, "Au 5d": 14, "the rest": 7}, "states_at_the_fermi_level_per_eV_per_atom_of_its_element": {"Au 5d": 0.12, "Ge 4s": 0.088, "Ge 4p": 0.38}}, "ground_state": {"method": "r²SCAN", "program": "our DFT code", "energy_above_hull_meV_per_atom": 162, "magnetic_order": "none"}, "notes_on_the_results": {"notes": ["Within 1.5 eV of the Fermi level the density of states, per eV and atom and averaged over about 0.1 eV, is highest (0.44) at +0.95 eV. Within 1.5 eV of the Fermi level it is lowest (0.29) at −0.90 eV."]}, "run_times": {"this_property": ["Our DFT code, r²SCAN single point with density of states (10 atoms, 300 k-points, 1,944-point k-mesh for the density of states): 10 s on 16 vCPUs (AMD EPYC)."]}}